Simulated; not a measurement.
{"formula": "AsPO4", "space_group": "Pnma", "property": "surface energy and band edges", "of": {"face": "(1 0 0)", "termination": "O (out of PO), with P (out of PO) at 1.31 Å and 2 O at 1.46 Å beneath it as cut"}, "method": {"name": "r²SCAN+rVV10 on a slab, with HSE06 for the band edges that are marked so", "program": "our DFT code", "known_error": "In our tests on ten faces, ionisation energies were on average 0.4 eV off in HSE06 and 0.8 in r²SCAN, and up to 1.1 and 1.7 too low (MgO), and seven faces' affinities 0.3 and 0.4 eV off on average, and up to 0.9 and 1.2; the surface energy is untested."}, "notes": ["The band edges are the crystal's own, and leave out the face's states in the gap.", "Layers, chains or molecules can stay where the learned potential left them, with forces under the limit, so the outer atoms' moves are unsure.", "The cut isn't flat, but goes round some atoms.", "The cut breaks no bond between nearest neighbours.", "The slab is bare and stoichiometric. A learned potential (PET-OMat) chose its cut and starting positions, from which r²SCAN+rVV10 relaxed it, with its middle held. A reconstruction may have been missed.", "The remaining notes are on the crystal's structure and ground state.", "The gap in r²SCAN+rVV10 is typically 20 to 30% too narrow, by our tests."], "values": {"surface_energy_J_per_m2": 0.53, "cleavage_energy_meV_per_A2": 66.1, "ionisation_energy_eV": 9.66, "electron_affinity_eV": 4.23, "ionisation_energy_hse06_eV": 10.37, "electron_affinity_hse06_eV": 3.87, "gap_at_face_eV": 4.68, "filled_surface_states_above_valence_top_eV": 0.53, "empty_surface_states_below_conduction_bottom_eV": 0.22, "tensile_surface_stress_averaged_over_directions_N_per_m": -0.3, "outer_atoms_move_out_from_slab_middle_A": {"O": -0.17}}, "structure": {"cell": {"a": 8.301, "b": 5.04, "c": 7.108}, "sites": [["As", "4c", 0.2494, 0.25, 0.1998], ["P", "4c", 0.0782, 0.25, 0.819], ["O", "4c", 0.2333, 0.25, 0.9457], ["O", "4c", 0.4208, 0.25, 0.5827], ["O", "8d", 0.0971, 0.0043, 0.6863]], "relaxed_in": "r²SCAN+rVV10", "starting_structure": "a measured one from the Crystallography Open Database", "slab": {"atoms": 72, "thickness_A": 24.9, "surface_cell": {"a": 5.04, "b": 7.11, "gamma": 90.0}}}, "ground_state": {"method": "r²SCAN+rVV10", "program": "our DFT code", "energy_above_hull_meV_per_atom": 0, "magnetic_order": "none"}, "notes_on_the_results": {"notes": ["The remaining notes are on the crystal's structure and ground state.", "An estimate puts this formula's other structure higher. It rests on a stored DFT result in VASP's r²SCAN+D4, shifted by a fit to the scale of our DFT code's r²SCAN+rVV10. Only the shift depends on a structure that a learned potential relaxed."]}, "run_times": {"this_property": ["The learned potential PET-OMat, first guess at the structure, which DFT may not use (24 atoms): 14 s on 4 vCPUs (AMD EPYC).", "The learned potential PET-OMat, screening and relaxations of candidate slabs, 4 runs: from 3.0 min (at most 128 atoms, 1 face) to 15 min (at most 128 atoms, 12 faces) on 16 vCPUs (AMD EPYC), summing to 29 min.", "Our DFT code, r²SCAN+rVV10 relaxation in a fixed cell, 6 runs (cell with vacuum): from 20 s (72 atoms, 12 k-points, 3 steps) to 56 s (120 atoms, 4 k-points, 7 steps) on 16 vCPUs (AMD EPYC), summing to 3.6 min.", "Our DFT code, r²SCAN+rVV10 single point, 8 runs (cell with vacuum): from 9 s (48 atoms, 6 k-points) to 37 s (120 atoms, 9 k-points) on 16 vCPUs (AMD EPYC), summing to 2.7 min.", "Our DFT code, r²SCAN+rVV10 single point, 4 runs: from 9 s (24 atoms, 36 k-points) to 37 s (48 atoms, 6 k-points, cell with vacuum) on 4 vCPUs (AMD EPYC), summing to 73 s.", "Our DFT code, r²SCAN+rVV10 single point with band energies, 3 runs (cell with vacuum): from 37 s (72 atoms, 12 k-points, bands at 22 k-points) to 83 s (120 atoms, 9 k-points, bands at 16 k-points) on 16 vCPUs (AMD EPYC), summing to 3.0 min.", "Our DFT code, r²SCAN+rVV10 single point with band energies, 2 runs (24 atoms, bands at 1 k-point): 9 s (24 k-points) and 10 s (36 k-points) on 4 vCPUs (AMD EPYC).", "Our DFT code, HSE06 single point with band energies (24 atoms, 24 k-points, bands at 5 k-points): 28 s on 16 vCPUs (AMD EPYC).", "Our DFT code, HSE06 single point, 3 runs (cell with vacuum): from 29 s (48 atoms, 6 k-points) to 1.7 min (72 atoms, 4 k-points) on 16 vCPUs (AMD EPYC), summing to 3.4 min.", "Together these used 11 vCPU-hours.", "These runs were for 3 cuts of its faces together."]}}